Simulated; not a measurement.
{"formula": "MgTi6Pd12", "space_group": "R-3", "property": "plasma frequency and Fermi velocity", "method": {"name": "r²SCAN", "program": "The DFT code and BoltzTraP2 26.3.1", "known_error": "In our tests on 28 metals, its plasma frequencies missed the measured ones by 13% in the median and were mostly too high, most of all in the magnets Fe and FeSn, at 1.7 and 2.6 times the measured."}, "notes": ["BoltzTraP2 interpolated the bands from 1150 irreducible k-points. The sums over the Fermi surface are at 300 K, without spin–orbit coupling. The plasma frequency is Drude's, unscreened. All electrons are taken to have one mean free path λ, which isn't calculated. Correlations that make electrons heavier are left out.", "These are the figures of the magnetic order that is given, and can change much with that order."], "caution": "The crystal's structure or ground state is in some doubt; see the notes after the results.", "structure": {"cell": {"a": 12.175, "c": 6.783}, "sites": [["Mg", "3a", 0, 0, 0], ["Ti", "18f", 0.0213, 0.2634, 0.3453], ["Pd", "18f", 0.0077, 0.1389, 0.6647], ["Pd", "18f", 0.0647, 0.5591, 0.6719]], "relaxed_in": "r²SCAN", "starting_structure": "a calculated one from the Alexandria database"}, "values": {"plasma_frequency_eV": 1.39, "rms_fermi_velocity_1e5_m_per_s": 1.24, "resistivity_times_mean_free_path_1e-16_ohm_m2": 34.8, "lowest_plasma_frequency_eV": 1.32, "highest_plasma_frequency_eV": 1.52, "resistivity_times_mean_free_path_along_best_axis_1e-16_ohm_m2": 29.5, "resistivity_times_mean_free_path_along_worst_axis_1e-16_ohm_m2": 38.3}, "ground_state": {"method": "r²SCAN", "program": "dft", "energy_above_hull_meV_per_atom": 83, "magnetic_order": "antiferromagnetic", "kind_of_order_is_decided_in_this_method": false}, "notes_on_the_results": {"notes": ["The plasma frequency is 1.32 eV in the ab plane and 1.52 along c, with a root mean square of 1.39. On their own k-mesh, these sums have 0.73 states per eV and atom at the Fermi level.", "The resistivity times λ is 38.3 × 10⁻¹⁶ Ω m² in the ab plane and 29.5 along c, with a harmonic mean of 34.8.", "The remaining notes are on the crystal's structure and ground state.", "The magnetic order is undecided, since the lowest states are too close to rank with confidence. DFT often gives a metal weak moments that the real one lacks, so this one's may not be real."]}, "run_times": {"this_property": ["r²SCAN single point with band energies, 11 runs (19 atoms, 320 k-points, spin-polarised): from 2.0 min (bands at 50 k-points) to 5.4 min (bands at 320 k-points) on 16 vCPUs (Intel Xeon), summing to 40 min.", "BoltzTraP2, band interpolation and Boltzmann transport, 4 runs (19 atoms, 20 bands): from 5 s (154 irreducible k-points) to 10 s (1,150 irreducible k-points) on 4 vCPUs (AMD EPYC), summing to 30 s.", "Together these used 11 vCPU-hours."]}}